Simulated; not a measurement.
{"formula": "BaTiNb2O8", "space_group": "C2/m", "property": "band gap", "method": {"name": "HSE06, without phonons or spin–orbit coupling, but for the values that name the coupling", "program": "dft"}, "notes": ["Coordinates of k are in the reciprocal axes of the conventional cell."], "structure": {"cell": {"a": 8.95, "b": 5.871, "c": 7.594, "beta": 92.57}, "sites": [["Ba", "2a", 0, 0, 0], ["Ti", "2c", 0, 0, 0.5], ["Nb", "4i", 0.3693, 0, 0.7042], ["O", "4i", 0.2128, 0, 0.5383], ["O", "4i", 0.3032, 0, 0.9228], ["O", "8j", 0.0153, 0.2337, 0.3149]], "relaxed_in": "r²SCAN", "starting_structure": "a calculated one from the Alexandria database"}, "values": {"band_gap_eV": 4.54, "gap_type": "indirect", "valence_top_at": "zone-boundary point k = (1, 0, 0)", "conduction_bottom_at": "Γ", "least_direct_gap_eV": 4.65, "least_direct_gap_at": "zone-boundary point k = (0, 0, 0.5)", "band_gap_with_spin_orbit_eV": 4.54}, "ground_state": {"method": "r²SCAN", "program": "dft", "energy_above_hull_meV_per_atom": 122, "band_gap_eV": 3.38, "magnetic_order": "none"}, "notes_on_the_results": {"notes": ["Spin–orbit coupling doesn't change the gap in r²SCAN on this structure, and so is taken not to change HSE06's."], "on_the_method": {"known_error": "In our tests on 35 oxides of early transition metals to which it gave over 4 eV, HSE06's gap was always wider than the measured one, mostly an edge of absorption, by 1.0 eV on average."}}, "run_times": {"this_property": ["HSE06 single point with band energies (12 atoms, 36 k-points, bands at 8 k-points): 13 s on 16 vCPUs (AMD EPYC).", "r²SCAN+SOC single point with band energies (12 atoms, 48 k-points, with a search for the band edges over many further k-points): 10 s on 16 vCPUs (AMD EPYC).", "Together these used 6.1 vCPU-minutes.", "Of these, the runs added for a study of the band edges with spin–orbit coupling (methods run: r²SCAN+SOC) used 2.7 vCPU-minutes.", "A calculation may also rest on runs that weren't added for it."]}}